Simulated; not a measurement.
{"property": "binding of a point defect to a dislocation", "host": "GaSb", "host_structure": "zinc-blende", "dislocation": "30° Shockley partial", "burgers_vector": "1/6⟨112⟩, 2.50 Å long", "line": "⟨110⟩", "glide_plane": "{111}", "core": "Ga core", "form": "glide set, with its core atoms paired along the line", "defect": "P in place of Sb", "series": ["Substitutes for Sb, and its vacancy, at the 30° Shockley partial (Ga core) in GaSb, by defect", "P in place of Sb at the dislocations of GaSb, by dislocation"], "definition": "The defect's energy in the perfect crystal less that at its best place found at the core, each over the same cell without it, so that a positive value means attraction. The defect is defined by the atoms added and removed, and may take any shape. The main value has the Fermi level at the middle of each method's own gap, and on each side the charge that HSE06 makes stable there, among those found. The cores' own bands keep their filling.", "cell": "A periodic cell of 576 atoms, 17.3 Å long along the line, has two straight dislocations of opposite sign, joined by a ribbon of intrinsic stacking fault. Each lies 21 Å from the nearest other, and the cell was strained to cancel its mean stress, except along the line. The two cores are chemically unlike, and can carry opposite charges, which shifts each one's electrostatic potential. One dislocation takes the defect.", "method": "Plane-wave PAW DFT in our DFT code, at 0 K, with no vibrations or spin–orbit coupling. Every run has a cutoff of 330 eV (the middle of its fade, and below the program's default for many elements), with our DFT code's larger frozen core for Sb, and Gaussian smearing of 0.01 eV. r²SCAN relaxed the structures, at its own lattice. The values in HSE06 and a dielectric-dependent r²SCAN hybrid (6.4% exact exchange, which is 1/ε∞ in r²SCAN) are single points on those. Each supercell's energy follows our DFT code's search for lower electronic states, magnetic ones included. The reference is a perfect supercell of 576 atoms with the same length along the line. Forces are under 0.02 eV/Å, at the k-point (¼, ¼, ¼). Charged cells have Kumagai and Oba's correction, with r²SCAN's static permittivity (a mean of 16.8), and the two cells are aligned by the potential at the atoms farthest from the cores. A charge counts only where our own test finds its carriers bound to the defect, and not spread through the cell or along a core. A carrier that only a hybrid's own relaxation would trap is missed.", "search": "At the core the learned potential PET-MAD made 68 relaxations, from unlike sites and from random leaps. At each charge of the main search another learned potential relaxed 48 starts. DFT relaxed 18 structures: the lowest of those and some sites picked for their strain or bonding, and at other charges its own lowest and some with a bond opened. The perfect crystal was searched likewise, with 3 in DFT.", "known_errors": "This kind of calculation missed its small check against measurements. In Si, r²SCAN binds neutral O 44% and neutral B 90% more strongly than measured, and neutral Au 53% more weakly, though measurements average over sites. A weaker check of sites, mostly against images of nitride alloys, passed with 9 of 10: in eight cases in GaN, AlN and diamond (four from one experiment) r²SCAN puts the solute on the observed side of the core, as its size alone would, and in GaN it picks the dislocation that gathers more Al, but not the one that gathers more Mg. Binding energies in other hosts, and the charge levels, are unchecked. In 15 repeats, a cell with 1.8 times the atoms changed r²SCAN's binding by 0.025 eV (3%) on average, and by up to 0.08 eV (20%) for a charged dopant in GaAs. In 5, a longer line changed it by 0.016 eV (1%) on average. In 29 random cases, two searches from different seeds, one twice as wide and neither with exchanges of atoms, gave main values within 0.05 eV in 25. For a vacancy and an interstitial in SiC they differed by 0.6 and 0.7 eV (19 and 66%). In 6 cases the energy at some charge differed by over 0.1 eV, so the other charges and the levels are less sure. On 67 bindings in 14 semiconductors, r²SCAN in VASP differed by 0.024 eV (2%) on average, and at most by 0.18 eV (43%), for Cu in InP. That leaves out five in which VASP ended in another spin state, and those in which it gave no value. In 58 tests of r²SCAN, PBEsol and RPBE on small cells, these settings gave forces within 0.5% of those at 600 eV with the default cores.", "doubts": ["Some of these results are doubtful; see the notes after them."], "charge": {"at_the_core": 0, "in_the_perfect_crystal": 0}, "binding_energy_eV": {"r²SCAN": 0.2, "HSE06": 0.2, "dielectric-dependent r²SCAN hybrid": 0.2}, "agreement": "All find attraction. They span 0.00 eV, or 0% of their mean size.", "by_charge": {"+2": {"r²SCAN at the core": "4 Ga at 2.35–2.54 Å, 0.0 μB, but not stable while the clean core is neutral, so the core itself may hold these carriers", "r²SCAN in the perfect crystal": "leaves holes in a band"}, "+1": {"r²SCAN at the core": "leaves holes in a band", "r²SCAN in the perfect crystal": "not calculated"}, "0": {"r²SCAN at the core": "4 Ga at 2.39–2.43 Å, 0.0 μB", "r²SCAN in the perfect crystal": "4 Ga at 2.43–2.44 Å, 0.0 μB", "binding_eV": {"r²SCAN": 0.2, "HSE06": 0.2}}, "−2": {"r²SCAN at the core": "leaves electrons in a band", "r²SCAN in the perfect crystal": "leaves electrons in a band"}}, "charge_levels": {"about": "Transitions between the charges that count, in eV above the perfect crystal's valence edge, so with no shallow, hydrogen-like ones. HSE06 has only the charges that r²SCAN makes stable in or near its gap, at the core or in the crystal. The core's are given only within the window in which the clean core stays neutral, as judged by the clean array's bands and by opening a bond to trap two carriers.", "r²SCAN": {"crystal's_gap": 0.42, "in_the_perfect_crystal": "none found", "window": [0.09, 0.36], "at_the_core": "none found", "binding_eV_with_the_Fermi_level_at_the_window's_ends": [0.2, 0.2]}, "HSE06": {"crystal's_gap": 0.78, "in_the_perfect_crystal": "none found", "window": [0.1, 0.69], "at_the_core": "none found", "binding_eV_with_the_Fermi_level_at_the_window's_ends": [0.2, 0.2]}}, "by_place": {"about": "r²SCAN's binding at each unlike place that it relaxed, with the charge 0 there and in the perfect crystal.", "columns": ["x from the core's middle (Å)", "y", "the clean site's volume (% over the crystal's)", "nearest atoms", "binding (eV)"], "rows": [[-1.2, 6.7, -2.5, "4 Ga at 2.39–2.43 Å", 0.2], [0.0, 3.2, 0.3, "4 Ga at 2.40–2.43 Å", 0.17], [0.1, 3.1, 0.5, "4 Ga at 2.39–2.45 Å", 0.16], [2.4, -0.5, 1.1, "4 Ga at 2.39–2.46 Å", 0.07], [9.5, -11.2, 0.1, "4 Ga at 2.43–2.44 Å", -0.01, "between the dislocations"], [2.2, -0.5, 9.8, "4 Ga at 2.45–2.49 Å", -0.22], [-0.6, -4.0, 3.8, "4 Ga at 2.40–2.55 Å", -0.29]]}, "structures_in_r²SCAN": {"about": "Of the main states. Atoms are given in Å from the guest, with z along the line, and at the core y normal to {111}. The crystal's nearest neighbours are 2.66 Å apart. A Löwdin charge depends on its basis, and suits only a comparison of the two places.", "clean_core": {"period_ang": 8.67, "in_8.67_ang_of_line": {"rings_of_3_4_5_or_7_atoms": {"5": 3}, "atoms_without_their_four_usual_neighbours": {"Ga bonded to 1 Ga and 3 Sb": 2}}, "shortest_and_longest_bonds_ang": {"Ga–Sb": [2.61, 2.76], "Ga–Ga": [2.51, 2.51]}, "least_and_greatest_bond_angle_deg": [87, 130]}, "at_the_core": {"ang_from_the_core's_middle": 6.8, "side": "the extra half-plane's (compressed)", "clean_site's_Voronoi_volume_percent_over_the_crystal's": -2.5, "clean_site's_neighbours": {"Ga": 4}, "electron's_potential_energy_at_the_clean_site_over_the_far_atoms'_eV": 0.14, "nearest_atoms": "4 Ga at 2.39–2.43 Å", "ang_off_its_site": 0.02, "host_atoms_that_moved_over_0.3_bonds": 0, "Lowdin_charge_e": -0.04, "moment_added_to_the_cell_muB": 0.0, "atoms": ["P 0.00 0.00 0.00", "Ga 0.04 -2.39 0.01", "Ga -1.13 0.73 -1.99", "Ga 2.31 0.73 -0.11", "Ga -1.13 0.74 2.02", "Sb -3.65 -0.13 -2.00", "Sb -1.23 3.39 -2.11", "Sb 2.48 3.38 -0.10", "Sb 3.71 -0.06 1.99", "Sb -1.23 3.39 2.17", "Sb 1.22 -3.47 -2.12", "Sb 1.26 -3.49 2.07", "Sb 0.03 -0.09 4.27", "Sb 0.03 -0.09 -4.29", "Sb -3.65 -0.12 2.27", "Sb -2.34 -3.61 0.18", "Sb 3.70 -0.06 -2.28"]}, "in_the_perfect_crystal": {"nearest_atoms": "4 Ga at 2.43–2.44 Å", "ang_off_its_site": 0.0, "host_atoms_that_moved_over_0.3_bonds": 0, "Lowdin_charge_e": -0.05, "moment_added_to_the_cell_muB": 0.0, "relaxation_volume_from_the_cell's_pressure_ang3": -19.8, "atoms": ["P 0.00 0.00 0.00", "Ga 0.00 -2.43 0.00", "Ga 2.30 0.81 0.00", "Ga -1.15 0.81 -1.99", "Ga -1.15 0.81 1.99", "Sb 1.23 -3.48 2.14", "Sb 3.70 0.00 2.14", "Sb -1.23 3.49 2.14", "Sb -2.47 -3.49 0.00", "Sb -3.70 0.00 2.14", "Sb -1.23 3.49 -2.14", "Sb 2.46 3.49 0.00", "Sb -3.70 0.00 -2.14", "Sb 1.23 -3.48 -2.14", "Sb 3.70 0.00 -2.14", "Sb 0.00 0.00 -4.28", "Sb 0.00 0.00 4.28"]}}, "notes_on_the_results": {"doubts": ["Our DFT code warned of gap_may_close in HSE06 and the dielectric-dependent r²SCAN hybrid."]}, "run_times": ["r²SCAN relaxation of the host alone in the dipole's cell, with a search for lower electronic states, in our DFT code (576 atoms): 65 s on one H100.", "a search of a defect's sites and shapes, with the learned potential PET-MAD, 2 runs (576 atoms): 111 to 149 s each on 16 vCPUs (Intel Xeon).", "r²SCAN relaxation of the defect in the dipole's cell, with a search for lower electronic states, in our DFT code, 18 runs (576 atoms): 61 to 165 s each on one H100.", "relaxations with a learned potential, and not DFT, 7 runs (576 atoms): 4 to 13 s each on one shared H100.", "r²SCAN relaxation of the host after the guest has left, in the dipole's cell, with a search for lower electronic states, in our DFT code (576 atoms): 86 s on one H100.", "HSE06 single point of the defect in the dipole's cell, with a search for lower electronic states, in our DFT code (576 atoms): 143 s on one H100.", "HSE06 single point of the host alone in the dipole's cell, with a search for lower electronic states, in our DFT code (576 atoms): 136 s on one H100.", "r²SCAN relaxation of carriers that the clean core traps, in the dipole's cell, with a search for lower electronic states, in our DFT code, 2 runs (576 atoms): 66 to 72 s each on one H100.", "HSE06 single point of carriers that the clean core traps, in the dipole's cell, with a search for lower electronic states, in our DFT code (576 atoms): 133 s on one H100.", "dielectric-dependent r²SCAN hybrid single point of the defect in the dipole's cell, with a search for lower electronic states, in our DFT code (576 atoms): 177 s on one H100.", "dielectric-dependent r²SCAN hybrid single point of the host alone in the dipole's cell, with a search for lower electronic states, in our DFT code (576 atoms): 178 s on one H100.", "r²SCAN relaxation of the host alone in the perfect supercell, with a search for lower electronic states, in our DFT code (576 atoms): 57 s on one H100.", "r²SCAN relaxation of the defect in the perfect supercell, with a search for lower electronic states, in our DFT code, 3 runs (576 atoms): 60 to 79 s each on one H100.", "HSE06 single point of the defect in the perfect supercell, with a search for lower electronic states, in our DFT code (576 atoms): 142 s on one H100.", "HSE06 single point of the host alone in the perfect supercell, with a search for lower electronic states, in our DFT code (576 atoms): 136 s on one H100.", "dielectric-dependent r²SCAN hybrid single point of the defect in the perfect supercell, with a search for lower electronic states, in our DFT code (576 atoms): 174 s on one H100.", "dielectric-dependent r²SCAN hybrid single point of the host alone in the perfect supercell, with a search for lower electronic states, in our DFT code (576 atoms): 161 s on one H100."]}